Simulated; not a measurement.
{"series": "on hydroxylated monoclinic HfO₂(-111), with 2.3 terminal OH and 2.3 bridging OH per nm²: first M(NMe₂)₄ binds at O–H and loses NMe₂ as HNMe₂; and in this step the grafted group loses NMe₂ as HNMe₂ to another O–H", "what_changes": "the central atom M", "about": "These values are gathered from the members' own records, and the series may have further members that aren't given here. A pair of members is compared in the methods that have both. The methods disagree on it if two put it in opposite orders, each by more than any stated margin, and it's otherwise too close to tell if one is within that margin. Signs are counted likewise. A percentage is null where the mean size is within the margin. Agreement between methods doesn't show that they're right.", "quantities": [{"quantity": "the barrier from the lowest earlier minimum on the surface to the saddle, in eV", "methods_and_checks": ["Plane-wave PAW DFT on slabs in the DFT code, with no zero-point terms. A learned potential proposed the structures, r²SCAN+rVV10 converged them, and any other method is a single point on those. This sort of step missed our check against measurements. Against 4 measured apparent activation energies, of silanes with silica's OH and of water with Al–CH₃, with zero-point terms added, r²SCAN+rVV10 was off by 0.27 eV on average (31% of their mean size), and too low in 2. On the same structures the error was 0.26 eV (30%) in HSE06-D3(BJ), 0.28 eV (33%) in rev-vdW-DF2, 0.48 eV (56%) in RPBE. Of 5 differences over 0.3 eV between those cases, r²SCAN+rVV10 had the right sign in 3, and was off by 0.45 eV (55%) on average. One reference was measured in supercritical CO₂, and one is our slope through two measured rates. No barrier of a metal precursor, or on a nitride, was checked. As a rough test of energies, one molecule's ligand exchanges in r²SCAN+rVV10 released this share of a whole cycle's measured heat, which includes the film's condensation: 72% for Al₂O₃. RPBE has no dispersion term, so can put a state that dispersion binds, as it does a large adsorbed molecule, far too high. The methods' agreement is therefore also counted without it."], "members": [{"member": "Hf", "note": "Its own record lists a doubt. Its largest rise ends at a product far above its lowest.", "r²SCAN+rVV10": 1.36, "HSE06-D3(BJ)": 1.44, "rev-vdW-DF2": 1.24, "RPBE": 1.11, "ωB97M-V": 1.5}, {"member": "Sn", "note": "Its own record lists a doubt.", "r²SCAN+rVV10": 1.15, "HSE06-D3(BJ)": 1.27, "rev-vdW-DF2": 1.01, "RPBE": 1.14, "ωB97M-V": 1.5}, {"member": "Zr", "note": "Its own record lists a doubt. Its largest rise ends at a product far above its lowest.", "r²SCAN+rVV10": 1.24, "HSE06-D3(BJ)": 1.27, "rev-vdW-DF2": 1.17, "RPBE": 1.35, "ωB97M-V": 1.41}], "agreement": {"margin": 0.03, "all methods but RPBE": {"on_each_member's_sign": {"agree": 3, "disagree": 0}, "on_each_pair's_order": {"agree": 1, "disagree": 1, "too_close_to_tell": 1}}, "all methods": {"on_each_member's_sign": {"agree": 3, "disagree": 0}, "on_each_pair's_order": {"agree": 0, "disagree": 2, "too_close_to_tell": 1}}, "HSE06-D3(BJ) against r²SCAN+rVV10": {"on_each_member's_sign": {"agree": 3, "disagree": 0}, "on_each_pair's_order": {"agree": 2, "disagree": 0, "too_close_to_tell": 1}, "mean_difference": 0.0767, "mean_absolute_difference_as_percent_of_the_mean_size": 6.1, "mean_absolute_difference_in_changes_between_members_as_percent_of_their_mean_size": 42.9}, "rev-vdW-DF2 against r²SCAN+rVV10": {"on_each_member's_sign": {"agree": 3, "disagree": 0}, "on_each_pair's_order": {"agree": 3, "disagree": 0}, "mean_difference": -0.11, "mean_absolute_difference_as_percent_of_the_mean_size": 8.8, "mean_absolute_difference_in_changes_between_members_as_percent_of_their_mean_size": 33.3}, "ωB97M-V against r²SCAN+rVV10": {"on_each_member's_sign": {"agree": 3, "disagree": 0}, "on_each_pair's_order": {"agree": 1, "disagree": 1, "too_close_to_tell": 1}, "mean_difference": 0.22, "mean_absolute_difference_as_percent_of_the_mean_size": 17.6, "mean_absolute_difference_in_changes_between_members_as_percent_of_their_mean_size": 100.0}, "RPBE against r²SCAN+rVV10": {"on_each_member's_sign": {"agree": 3, "disagree": 0}, "on_each_pair's_order": {"agree": 1, "disagree": 1, "too_close_to_tell": 1}, "mean_difference": -0.05, "mean_absolute_difference_as_percent_of_the_mean_size": 9.9, "mean_absolute_difference_in_changes_between_members_as_percent_of_their_mean_size": 171.4}}}, {"quantity": "the reaction energy, in eV", "methods_and_checks": ["Plane-wave PAW DFT on slabs in the DFT code, with no zero-point terms. A learned potential proposed the structures, r²SCAN+rVV10 converged them, and any other method is a single point on those. This sort of step missed our check against measurements. Against 4 measured apparent activation energies, of silanes with silica's OH and of water with Al–CH₃, with zero-point terms added, r²SCAN+rVV10 was off by 0.27 eV on average (31% of their mean size), and too low in 2. On the same structures the error was 0.26 eV (30%) in HSE06-D3(BJ), 0.28 eV (33%) in rev-vdW-DF2, 0.48 eV (56%) in RPBE. Of 5 differences over 0.3 eV between those cases, r²SCAN+rVV10 had the right sign in 3, and was off by 0.45 eV (55%) on average. One reference was measured in supercritical CO₂, and one is our slope through two measured rates. No barrier of a metal precursor, or on a nitride, was checked. As a rough test of energies, one molecule's ligand exchanges in r²SCAN+rVV10 released this share of a whole cycle's measured heat, which includes the film's condensation: 72% for Al₂O₃. RPBE has no dispersion term, so can put a state that dispersion binds, as it does a large adsorbed molecule, far too high. The methods' agreement is therefore also counted without it."], "members": [{"member": "Hf", "note": "Its own record lists a doubt. Its largest rise ends at a product far above its lowest.", "r²SCAN+rVV10": 1.02, "HSE06-D3(BJ)": 1.11, "rev-vdW-DF2": 0.81, "RPBE": -0.5, "ωB97M-V": 1.0}, {"member": "Sn", "note": "Its own record lists a doubt.", "r²SCAN+rVV10": 1.68, "HSE06-D3(BJ)": 1.7, "rev-vdW-DF2": 1.42, "RPBE": 0.17, "ωB97M-V": 1.73}, {"member": "Zr", "note": "Its own record lists a doubt. Its largest rise ends at a product far above its lowest.", "r²SCAN+rVV10": 1.11, "HSE06-D3(BJ)": 1.12, "rev-vdW-DF2": 0.89, "RPBE": -0.34, "ωB97M-V": 1.14}], "agreement": {"margin": 0.03, "all methods but RPBE": {"on_each_member's_sign": {"agree": 3, "disagree": 0}, "on_each_pair's_order": {"agree": 2, "disagree": 0, "too_close_to_tell": 1}}, "all methods": {"on_each_member's_sign": {"agree": 1, "disagree": 2}, "on_each_pair's_order": {"agree": 2, "disagree": 0, "too_close_to_tell": 1}}, "HSE06-D3(BJ) against r²SCAN+rVV10": {"on_each_member's_sign": {"agree": 3, "disagree": 0}, "on_each_pair's_order": {"agree": 2, "disagree": 0, "too_close_to_tell": 1}, "mean_difference": 0.04, "mean_absolute_difference_as_percent_of_the_mean_size": 3.1, "mean_absolute_difference_in_changes_between_members_as_percent_of_their_mean_size": 12.1}, "rev-vdW-DF2 against r²SCAN+rVV10": {"on_each_member's_sign": {"agree": 3, "disagree": 0}, "on_each_pair's_order": {"agree": 3, "disagree": 0}, "mean_difference": -0.23, "mean_absolute_difference_as_percent_of_the_mean_size": 18.1, "mean_absolute_difference_in_changes_between_members_as_percent_of_their_mean_size": 7.6}, "ωB97M-V against r²SCAN+rVV10": {"on_each_member's_sign": {"agree": 3, "disagree": 0}, "on_each_pair's_order": {"agree": 3, "disagree": 0}, "mean_difference": 0.02, "mean_absolute_difference_as_percent_of_the_mean_size": 2.6, "mean_absolute_difference_in_changes_between_members_as_percent_of_their_mean_size": 10.6}, "RPBE against r²SCAN+rVV10": {"on_each_member's_sign": {"agree": 1, "disagree": 2}, "on_each_pair's_order": {"agree": 3, "disagree": 0}, "mean_difference": -1.49, "mean_absolute_difference_as_percent_of_the_mean_size": 117.6, "mean_absolute_difference_in_changes_between_members_as_percent_of_their_mean_size": 10.6}}}]}